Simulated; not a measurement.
{"formula": "La2Ni5Si3", "space_group": "Ibam", "property": "relaxed structure and formation energy", "method": {"name": "r²SCAN", "program": "dft", "known_error": "On alloys and other crystals with few anions or none in our tests, it missed measured formation enthalpies by 0.05 eV per atom and volumes by 1.5% on average. Its competing phases and elements may have used any of our builds. Put on one zero, their energies agreed within 0.13 meV per atom in nine of ten, but about one magnetic run in fifty ended in another state."}, "notes": ["A learned potential took the relaxation's first steps, and DFT finished it. No distortion of lower symmetry was looked for, except any that an order of spins or orbitals brings, so the crystal may be unstable against one.", "The hull is built from a list of measured and predicted phases of these elements, in the same method. Most of those were relaxed by a learned potential and then loosely by DFT, which in a few left the potential's cell as it was.", "In our tests the cohesive energies of 22 transition metals missed by 0.4 eV per atom on average, and a compound carries its elements' errors in proportion.", "The states at the Fermi level are averaged over about 0.1 eV.", "A label such as Ni1 counts that element's sites, in the structure's order.", "The formation energy is relative to double hcp La, ferromagnetic fcc Ni and diamond Si.", "Our list of phases has no other structure of this formula, so none was compared."], "values": {"formation_energy_eV_per_atom": -0.615, "energy_above_hull_meV_per_atom": 79, "cohesive_energy_eV_per_atom": 5.13, "band_gap_eV": 0.0, "states_at_fermi_level_per_eV_per_atom": 0.71, "unenhanced_sommerfeld_coefficient_mJ_per_K2_per_mol_of_atoms": 1.67, "density_g_per_cm3": 6.82, "volume_Å3_per_atom": 15.96, "magnetic_order": "none", "dimensions_of_bonding": 3, "is_polar": false, "nearest_neighbours_Å": {"Ni–Si": 2.31, "La–Ni": 3.03}, "neighbours": {"La": "11 Ni at 3.03 to 3.44 Å, 6 Si at 3.12 to 3.19 Å and 2 La at 4.02 Å [1 more Si at 3.61 Å]", "Ni1": "4 Si at 2.31 Å, 4 Ni (2 at 2.72 and 2 at 2.87 Å) and 4 La at 3.19 Å", "Ni2": "2 Si at 2.31 Å, 5 Ni (2 at 2.52, 1 at 2.72 and 2 at 2.87 Å) and 4 La (2 at 3.03 and 2 at 3.18 Å) [1 more Si at 3.17 Å]", "Ni3": "3 Si (2 at 2.31 and 1 at 2.40 Å), 2 Ni at 2.52 Å and 5 La at 3.11 to 3.44 Å", "Si1": "4 Ni at 2.31 Å, 2 Si at 2.87 Å and 4 La at 3.13 Å", "Si2": "5 Ni (4 at 2.31 and 1 at 2.40 Å) and 4 La (2 at 3.12, 1 at 3.14 and 1 at 3.19 Å) [1 more La at 3.61 Å]"}, "lowest_mixture_of_other_formulas": [{"formula": "LaNi5Si3", "space_group": "Cmcm", "share_of_atoms": 0.45, "formation_energy_eV_per_atom": -0.698, "structure_is_from": "Alexandria"}, {"formula": "La2Ni3Si2", "space_group": "P2_1/c", "share_of_atoms": 0.35, "formation_energy_eV_per_atom": -0.709}, {"formula": "LaNi2Si", "space_group": "R-3m", "share_of_atoms": 0.2, "formation_energy_eV_per_atom": -0.661}], "energy_above_that_mixture_meV_per_atom": 79}, "structure": {"cell": {"a": 9.436, "b": 11.784, "c": 5.742}, "sites": [["La", "8j", 0.2456, 0.3693, 0], ["Ni", "4a", 0, 0, 0.25], ["Ni", "8g", 0, 0.2307, 0.25], ["Ni", "8j", 0.1182, 0.621, 0], ["Si", "4b", 0.5, 0, 0.25], ["Si", "8j", 0.1272, 0.1155, 0]], "relaxed_in": "r²SCAN", "before_relaxation": {"source": "a calculated one from the Alexandria database", "space_group": "Ibam", "cell": {"a": 9.425, "b": 11.929, "c": 5.755}, "sites": [["La", "8j", 0.2442, 0.3689, 0], ["Ni", "4a", 0, 0, 0.25], ["Ni", "8g", 0, 0.2285, 0.25], ["Ni", "8j", 0.1168, 0.6223, 0], ["Si", "4b", 0.5, 0, 0.25], ["Si", "8j", 0.1301, 0.1138, 0]]}}, "notes_on_the_results": {"notes": ["The relaxed crystal is itself among the listed phases, one from Alexandria.", "No lower state came from starting with parallel or opposed spins. The first, coarse run had moments, which died in the relaxation."]}, "run_times": {"relaxation_and_ground_state": ["The learned potential PET-OMat, first guess at the structure, which DFT may not use (20 atoms): 8 s on 4 vCPUs (AMD EPYC).", "r²SCAN single point, 11 runs: from 16 s (20 atoms, 96 k-points, light settings) to 3.7 min (40 atoms, 48 k-points, spin-polarised, light settings) on 4 vCPUs (Intel Xeon), summing to 12 min.", "r²SCAN single point (40 atoms, 72 k-points, spin-polarised, light settings): 78 s on 16 vCPUs (AMD EPYC).", "r²SCAN relaxation (20 atoms, 144 k-points, spin-polarised, 5 steps): 5 s on one H100 GPU.", "r²SCAN relaxation (20 atoms, 144 k-points, spin-polarised, 5 steps): 40 s on 16 vCPUs (Intel Xeon).", "r²SCAN single point with band energies (20 atoms, 192 k-points, bands at 139 k-points): 18 s on 16 vCPUs (AMD EPYC).", "Together these used 83 vCPU-minutes and 5 s of an H100."]}}